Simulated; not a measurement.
{"series": "Ions by the loss of Me from GeMe₃₋ₙFₙ, in the gas", "what_changes": "the number of Me ligands that F replaces, n", "about": "These values are gathered from the members' own records, and the series may have further members that aren't given here. A pair of members is compared in the methods that have both. The methods disagree on it if two put it in opposite orders, each by more than any stated margin, and it's otherwise too close to tell if one is within that margin. Signs are counted likewise. A percentage is null where the mean size is within the margin. Agreement between methods doesn't show that they're right.", "quantities": [{"quantity": "the threshold at 0 K of dissociative attachment, with the electron on what is lost, in eV", "methods_and_checks": ["A threshold is the least energy that an electron has to bring for the parts at rest, with no barrier or resonance calculated, and a negative one means that the step gives out energy. Single points in PySCF, in a triple-zeta basis with diffuse functions (quadruple zeta for CCSD(T)), on ωB97X-D3(BJ) structures, with a shared spin–orbit shift and, unless the value is vertical, zero-point energy. A member may never have been made. Each ion has the lowest form that any start reached. Other isomers weren't searched for, and may lie lower. Thresholds of attachment aren't checked against measurements."], "members": [{"member": "e⁻ + GeMe3 → GeMe2 + CH3⁻", "note": "GeMe2 keeps 1 imaginary mode, of up to 65i cm⁻¹, which pushing the atoms that way didn't remove.", "ωB97M-V": 1.95, "PBE0-D3(BJ)": 2.2, "r²SCAN-D4": 2.19, "B2GP-PLYP-D3(BJ)": 2.1, "CCSD(T)": 2.0}, {"member": "e⁻ + GeMe2F → GeMeF + CH3⁻", "ωB97M-V": 1.53, "PBE0-D3(BJ)": 1.78, "r²SCAN-D4": 1.77, "B2GP-PLYP-D3(BJ)": 1.68, "CCSD(T)": 1.57}, {"member": "e⁻ + GeMeF2 → GeF2 + CH3⁻", "ωB97M-V": 0.89, "PBE0-D3(BJ)": 1.15, "r²SCAN-D4": 1.15, "B2GP-PLYP-D3(BJ)": 1.03, "CCSD(T)": 0.93}], "agreement": {"margin": 0.05, "all methods": {"on_each_member's_sign": {"agree": 3, "disagree": 0}, "on_each_pair's_order": {"agree": 3, "disagree": 0}}, "PBE0-D3(BJ) against ωB97M-V": {"on_each_member's_sign": {"agree": 3, "disagree": 0}, "on_each_pair's_order": {"agree": 3, "disagree": 0}, "mean_difference": 0.253, "mean_absolute_difference_as_percent_of_the_mean_size": 17.4, "mean_absolute_difference_in_changes_between_members_as_percent_of_their_mean_size": 0.9}, "r²SCAN-D4 against ωB97M-V": {"on_each_member's_sign": {"agree": 3, "disagree": 0}, "on_each_pair's_order": {"agree": 3, "disagree": 0}, "mean_difference": 0.247, "mean_absolute_difference_as_percent_of_the_mean_size": 16.9, "mean_absolute_difference_in_changes_between_members_as_percent_of_their_mean_size": 1.9}, "B2GP-PLYP-D3(BJ) against ωB97M-V": {"on_each_member's_sign": {"agree": 3, "disagree": 0}, "on_each_pair's_order": {"agree": 3, "disagree": 0}, "mean_difference": 0.147, "mean_absolute_difference_as_percent_of_the_mean_size": 10.1, "mean_absolute_difference_in_changes_between_members_as_percent_of_their_mean_size": 0.9}, "CCSD(T) against ωB97M-V": {"on_each_member's_sign": {"agree": 3, "disagree": 0}, "on_each_pair's_order": {"agree": 3, "disagree": 0}, "mean_difference": 0.0433, "mean_absolute_difference_as_percent_of_the_mean_size": 3.0, "mean_absolute_difference_in_changes_between_members_as_percent_of_their_mean_size": 0.9}}}, {"quantity": "the threshold at 0 K of dissociative ionisation, in eV", "methods_and_checks": ["A threshold is the least energy that an electron has to bring for the parts at rest, with no barrier or resonance calculated, and a negative one means that the step gives out energy. Single points in PySCF, in a triple-zeta basis with diffuse functions (quadruple zeta for CCSD(T)), on ωB97X-D3(BJ) structures, with a shared spin–orbit shift and, unless the value is vertical, zero-point energy. A member may never have been made. Each ion has the lowest form that any start reached. Other isomers weren't searched for, and may lie lower. The check that follows covers only the members that are marked as within it. On 16 measured thresholds of dissociative ionisation (of halomethanes, three hydrides and three carbonyls), ωB97M-V is off by a mean of 0.25 eV (2.1%), which passes the limit of 3% that was set beforehand, as do its trends."], "members": [{"member": "e⁻ + GeMe3 → GeMe2⁺ + CH3 + 2 e⁻", "ωB97M-V": 9.85, "PBE0-D3(BJ)": 9.86, "r²SCAN-D4": 9.78, "B2GP-PLYP-D3(BJ)": 9.85, "CCSD(T)": 10.01}, {"member": "e⁻ + GeMe2F → GeMeF⁺ + CH3 + 2 e⁻", "ωB97M-V": 10.6, "PBE0-D3(BJ)": 10.63, "r²SCAN-D4": 10.52, "B2GP-PLYP-D3(BJ)": 10.61, "CCSD(T)": 10.73}, {"member": "e⁻ + GeMeF2 → GeF2⁺ + CH3 + 2 e⁻", "ωB97M-V": 12.48, "PBE0-D3(BJ)": 12.5, "r²SCAN-D4": 12.39, "B2GP-PLYP-D3(BJ)": 12.49, "CCSD(T)": 12.57}], "agreement": {"margin": 0.05, "all methods": {"on_each_member's_sign": {"agree": 3, "disagree": 0}, "on_each_pair's_order": {"agree": 3, "disagree": 0}}, "PBE0-D3(BJ) against ωB97M-V": {"on_each_member's_sign": {"agree": 3, "disagree": 0}, "on_each_pair's_order": {"agree": 3, "disagree": 0}, "mean_difference": 0.02, "mean_absolute_difference_as_percent_of_the_mean_size": 0.2, "mean_absolute_difference_in_changes_between_members_as_percent_of_their_mean_size": 0.8}, "r²SCAN-D4 against ωB97M-V": {"on_each_member's_sign": {"agree": 3, "disagree": 0}, "on_each_pair's_order": {"agree": 3, "disagree": 0}, "mean_difference": -0.08, "mean_absolute_difference_as_percent_of_the_mean_size": 0.7, "mean_absolute_difference_in_changes_between_members_as_percent_of_their_mean_size": 0.8}, "B2GP-PLYP-D3(BJ) against ωB97M-V": {"on_each_member's_sign": {"agree": 3, "disagree": 0}, "on_each_pair's_order": {"agree": 3, "disagree": 0}, "mean_difference": 0.00667, "mean_absolute_difference_as_percent_of_the_mean_size": 0.1, "mean_absolute_difference_in_changes_between_members_as_percent_of_their_mean_size": 0.4}, "CCSD(T) against ωB97M-V": {"on_each_member's_sign": {"agree": 3, "disagree": 0}, "on_each_pair's_order": {"agree": 3, "disagree": 0}, "mean_difference": 0.127, "mean_absolute_difference_as_percent_of_the_mean_size": 1.2, "mean_absolute_difference_in_changes_between_members_as_percent_of_their_mean_size": 2.7}}}, {"quantity": "the threshold at 0 K of dissociative attachment, with the electron on what remains, in eV", "methods_and_checks": ["A threshold is the least energy that an electron has to bring for the parts at rest, with no barrier or resonance calculated, and a negative one means that the step gives out energy. Single points in PySCF, in a triple-zeta basis with diffuse functions (quadruple zeta for CCSD(T)), on ωB97X-D3(BJ) structures, with a shared spin–orbit shift and, unless the value is vertical, zero-point energy. A member may never have been made. Each ion has the lowest form that any start reached. Other isomers weren't searched for, and may lie lower. Thresholds of attachment aren't checked against measurements."], "members": [{"member": "e⁻ + GeMe3 → GeMe2⁻ + CH3", "ωB97M-V": 1.54, "PBE0-D3(BJ)": 1.55, "r²SCAN-D4": 1.37, "B2GP-PLYP-D3(BJ)": 1.55, "CCSD(T)": 1.52}, {"member": "e⁻ + GeMe2F → GeMeF⁻ + CH3", "ωB97M-V": 1.0, "PBE0-D3(BJ)": 1.01, "r²SCAN-D4": 0.87, "B2GP-PLYP-D3(BJ)": 1.02, "CCSD(T)": 1.0}, {"member": "e⁻ + GeMeF2 → GeF2⁻ + CH3", "ωB97M-V": 0.24, "PBE0-D3(BJ)": 0.26, "r²SCAN-D4": 0.16, "B2GP-PLYP-D3(BJ)": 0.26, "CCSD(T)": 0.27}], "agreement": {"margin": 0.05, "all methods": {"on_each_member's_sign": {"agree": 3, "disagree": 0}, "on_each_pair's_order": {"agree": 3, "disagree": 0}}, "PBE0-D3(BJ) against ωB97M-V": {"on_each_member's_sign": {"agree": 3, "disagree": 0}, "on_each_pair's_order": {"agree": 3, "disagree": 0}, "mean_difference": 0.0133, "mean_absolute_difference_as_percent_of_the_mean_size": 1.4, "mean_absolute_difference_in_changes_between_members_as_percent_of_their_mean_size": 0.8}, "r²SCAN-D4 against ωB97M-V": {"on_each_member's_sign": {"agree": 3, "disagree": 0}, "on_each_pair's_order": {"agree": 3, "disagree": 0}, "mean_difference": -0.127, "mean_absolute_difference_as_percent_of_the_mean_size": 13.7, "mean_absolute_difference_in_changes_between_members_as_percent_of_their_mean_size": 6.9}, "B2GP-PLYP-D3(BJ) against ωB97M-V": {"on_each_member's_sign": {"agree": 3, "disagree": 0}, "on_each_pair's_order": {"agree": 3, "disagree": 0}, "mean_difference": 0.0167, "mean_absolute_difference_as_percent_of_the_mean_size": 1.8, "mean_absolute_difference_in_changes_between_members_as_percent_of_their_mean_size": 0.8}, "CCSD(T) against ωB97M-V": {"on_each_member's_sign": {"agree": 3, "disagree": 0}, "on_each_pair's_order": {"agree": 3, "disagree": 0}, "mean_difference": 0.00333, "mean_absolute_difference_as_percent_of_the_mean_size": 1.8, "mean_absolute_difference_in_changes_between_members_as_percent_of_their_mean_size": 3.8}}}]}